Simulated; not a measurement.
{"formula": "Sc3Ru4Sb", "space_group": "R-3m", "property": "relaxed structure and formation energy", "method": {"name": "r²SCAN", "program": "dft", "known_error": "On alloys and other crystals with few anions or none in our tests, it missed measured formation enthalpies by 0.05 eV per atom and volumes by 1.5% on average. Its competing phases and elements may have used any of our builds. Put on one zero, their energies agreed within 0.13 meV per atom in nine of ten, but about one magnetic run in fifty ended in another state."}, "notes": ["A learned potential took the relaxation's first steps, and DFT finished it. No distortion of lower symmetry was looked for, except any that an order of spins or orbitals brings, so the crystal may be unstable against one.", "The values with spin–orbit coupling rest on a further run, with no atom moved. All the others leave it out.", "The hull is built from a list of measured and predicted phases of these elements, in the same method. Most of those were relaxed by a learned potential and then loosely by DFT, which in a few left the potential's cell as it was.", "In our tests the cohesive energies of 22 transition metals missed by 0.4 eV per atom on average, and a compound carries its elements' errors in proportion.", "The states at the Fermi level are averaged over about 0.1 eV.", "A label such as Sc1 counts that element's sites, in the structure's order.", "The formation energy is relative to hcp Sc (ferromagnetic in r²SCAN, unlike the real metal; the moments lower that metal by about 40 meV per Sc atom), hcp Ru and rhombohedral Sb.", "Our list of phases has no other structure of this formula, so none was compared."], "values": {"formation_energy_eV_per_atom": -0.598, "energy_above_hull_meV_per_atom": 13, "cohesive_energy_eV_per_atom": 5.58, "band_gap_eV": 0.0, "states_at_fermi_level_per_eV_per_atom": 0.59, "unenhanced_sommerfeld_coefficient_mJ_per_K2_per_mol_of_atoms": 1.38, "density_g_per_cm3": 8.46, "volume_Å3_per_atom": 16.21, "magnetic_order": "none", "formation_energy_with_spin_orbit_eV_per_atom": -0.594, "band_gap_with_spin_orbit_eV": 0.0, "states_at_fermi_level_with_spin_orbit_per_eV_per_atom": 0.59, "dimensions_of_bonding": 3, "is_polar": false, "nearest_neighbours_Å": {"Ru–Sb": 2.7, "Sc–Ru": 2.7}, "neighbours": {"Sc1": "8 Ru (2 at 2.77 and 6 at 2.78 Å) and 6 Sc at 3.20 Å", "Sc2": "8 Ru at 2.70 to 2.82 Å, 3 Sb at 3.18 Å and 3 Sc at 3.20 Å", "Ru1": "5 Sc (1 at 2.70 and 4 at 2.77 Å), 3 Sb at 2.76 Å and 6 Ru (3 at 3.16 and 3 at 3.17 Å)", "Ru2": "1 Sb at 2.70 Å, 7 Sc (3 at 2.76, 3 at 2.78 and 1 at 2.82 Å) and 6 Ru (3 at 3.17 and 3 at 3.25 Å)", "Sb": "8 Ru (2 at 2.70 and 6 at 2.76 Å) and 6 Sc at 3.18 Å"}, "lowest_mixture_of_other_formulas": [{"formula": "Sc5Ru6Sb", "space_group": "Immm", "share_of_atoms": 0.75, "formation_energy_eV_per_atom": -0.596, "structure_is_by_analogy": true}, {"formula": "ScRu2Sb", "space_group": "Fm-3m", "share_of_atoms": 0.25, "formation_energy_eV_per_atom": -0.658, "structure_is_from": "the Materials Project"}], "energy_above_that_mixture_meV_per_atom": 13}, "structure": {"cell": {"a": 4.52, "c": 21.99}, "sites": [["Sc", "3a", 0, 0, 0], ["Sc", "6c", 0, 0, 0.249], ["Ru", "6c", 0, 0, 0.1261], ["Ru", "6c", 0, 0, 0.3772], ["Sb", "3b", 0, 0, 0.5]], "relaxed_in": "r²SCAN", "before_relaxation": {"source": "a guess, made by putting other elements into another crystal's structure, and relaxing or resizing it with learned potentials", "space_group": "R-3m", "cell": {"a": 4.504, "c": 22.135}, "sites": [["Sc", "3a", 0, 0, 0], ["Sc", "6c", 0, 0, 0.2503], ["Ru", "6c", 0, 0, 0.1271], ["Ru", "6c", 0, 0, 0.3773], ["Sb", "3b", 0, 0, 0.5]]}}, "notes_on_the_results": {"notes": ["The relaxed crystal is itself among the listed phases, one built by analogy with a form of ThSc₃Ru₄.", "No lower state came from starting with parallel or opposed spins."]}, "run_times": {"relaxation_and_ground_state": ["The learned potential PET-MAD, first guess at the structure, which DFT may not use (8 atoms): 15 s on 4 vCPUs (AMD EPYC).", "r²SCAN single point, 11 runs: from 9 s (8 atoms, 256 k-points, light settings) to 23 s (16 atoms, 128 k-points, spin-polarised, light settings) on 4 vCPUs (AMD EPYC), summing to 2.7 min.", "r²SCAN relaxation (8 atoms, 256 k-points, 5 steps): 18 s on 4 vCPUs (AMD EPYC).", "r²SCAN relaxation (8 atoms, 864 k-points, 5 steps): 24 s on 16 vCPUs (AMD EPYC).", "r²SCAN single point with band energies (8 atoms, 392 k-points, bands at 180 k-points): 7 s on 16 vCPUs (AMD EPYC).", "r²SCAN single point with density of states (8 atoms, 196 k-points, 1,568-point k-mesh for the density of states): 11 s on 4 vCPUs (AMD EPYC).", "r²SCAN+SOC single point with density of states (8 atoms, 196 k-points, 1,568-point k-mesh for the density of states): 17 s on 16 vCPUs (Intel Xeon).", "Together these used 27 vCPU-minutes."]}}